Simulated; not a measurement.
{"formula": "NaGdO2", "space_group": "I4_1/amd", "property": "effective masses", "method": {"name": "r²SCAN without spin–orbit coupling or phonons, as the bare bands' conductivity masses, averaged over each edge's carriers at 300 K", "program": "The DFT code and BoltzTraP2 26.3.1", "known_error": "We have no test on magnets, whose masses depend strongly on the functional."}, "notes": ["A carrier's mass is the harmonic mean over directions.", "The distance to the next band is the least at one k-point, among the states within 0.1 eV of the edge.", "Spin–orbit coupling on its heavy atoms can change the masses markedly.", "The moments are held in their order, which a real crystal may have lost at 300 K. Another order, even of nearly the same energy, can halve or double a heavy mass.", "Values are capped at 50 mₑ. A heavier mass is only rough, and the interpolation's noise can make it far too light.", "Coordinates of k are in the reciprocal axes of the conventional cell.", "The remaining notes are on the crystal's structure and ground state.", "The gap in r²SCAN is typically 20 to 30% too narrow, by our tests.", "r²SCAN can choose the wrong magnetic order, or give one to a crystal that really has none."], "structure": {"origin_choice": 2, "cell": {"a": 4.652, "c": 10.472}, "sites": [["Na", "4a", 0, 0.75, 0.125], ["Gd", "4b", 0, 0.25, 0.375], ["O", "8e", 0, 0.25, 0.153]], "relaxed_in": "r²SCAN", "starting_structure": "a measured one from the Crystallography Open Database"}, "values": {"electron_mass_mₑ": 0.45, "electron_masses_by_direction_mₑ": {"in the ab plane": 0.5, "along c": 0.37}, "electron_density_of_states_mass_mₑ": 0.45, "effective_density_of_conduction_states_at_300_K_per_cm3": 7.6e+18, "conduction_bottom_at": "Γ", "distance_to_the_next_conduction_band_of_its_spin_eV": 0.18, "hole_mass_mₑ": 1.4, "hole_masses_by_direction_mₑ": {"in the ab plane": 0.96, "along c": "over 50"}, "hole_density_of_states_mass_mₑ": 8.1, "effective_density_of_valence_states_at_300_K_per_cm3": 5.8e+20, "valence_top_at": "zone-boundary point k = (0, 0, 1)", "distance_to_the_next_valence_band_of_its_spin_eV": 0.0}, "ground_state": {"method": "r²SCAN", "program": "dft", "energy_above_hull_meV_per_atom": 0, "magnetic_order": "antiferromagnetic"}, "notes_on_the_results": {"notes": ["Holes, whose edge lies at the zone-boundary point k = (0, 0, 1): 0.96 mₑ in the ab plane and 210 along c, with a harmonic mean of 1.44. Their density-of-states mass, with all bands and valleys, is 8.08 mₑ. Two bands of one spin meet at the edge."]}, "run_times": {"this_property": ["r²SCAN single point with band energies, 2 runs (8 atoms, 400 k-points, spin-polarised): 23 s (bands at 1 k-point) and 30 s (bands at 60 k-points) on 4 vCPUs (AMD EPYC).", "r²SCAN single point with band energies, 5 runs (8 atoms, 400 k-points, spin-polarised): from 15 s (bands at 146 k-points) to 20 s (bands at 320 k-points) on 16 vCPUs (AMD EPYC), summing to 89 s.", "BoltzTraP2, band interpolation and Boltzmann transport (8 atoms, 16 bands, 622 irreducible k-points): 63 s on 4 vCPUs (AMD EPYC).", "Together these used 31 vCPU-minutes."]}}